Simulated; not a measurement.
{"formula": "Nb2RuB2", "space_group": "P4/mnc", "property": "surface energy and work function", "of": {"face": "(1 0 0)", "termination": "Nb, with Nb at 0.12 Å and 2 B at 0.44 Å beneath it as cut"}, "method": {"name": "r²SCAN on a slab", "program": "dft", "known_error": "In our r²SCAN tests, work functions were 0.2 eV too low on average and up to 0.7 (37 faces of 16 crystals), and five elements' mean surface energies within 21% of measurement; compounds' are untested."}, "notes": ["The surface stress is rough: in our test on one face of a metal, it went from 0.8 to 1.9 N/m with the mesh and the thickness.", "The slab is bare and stoichiometric. A learned potential (PET-OMat) chose its cut and starting positions, from which r²SCAN relaxed it. A reconstruction may have been missed, and no other thickness was tried."], "values": {"surface_energy_J_per_m2": 3.19, "work_function_eV": 3.98, "tensile_surface_stress_averaged_over_directions_N_per_m": 5.8, "outer_atoms_move_out_from_slab_middle_A": {"Nb": -0.16}}, "structure": {"cell": {"a": 5.899, "c": 6.811}, "sites": [["Nb", "8h", 0.1667, 0.313, 0], ["Ru", "4e", 0, 0, 0.2792], ["B", "8g", 0.1122, 0.6122, 0.25]], "relaxed_in": "r²SCAN", "starting_structure": "a calculated one from the Open Quantum Materials Database", "slab": {"atoms": 40, "thickness_A": 11.8, "surface_cell": {"a": 5.9, "b": 6.81, "gamma": 90.0}}}, "ground_state": {"method": "r²SCAN", "program": "dft", "energy_above_hull_meV_per_atom": 33, "magnetic_order": "none"}, "notes_on_the_results": {"notes": ["The cut breaks 19.9 Nb–B (2.45 Å), 19.9 Nb–Nb (2.96 to 3.19 Å), 19.9 Nb–Ru (2.71 to 2.83 Å) and 10.0 Ru–B (2.39 Å) bonds per nm², for the two new faces together.", "Another cut of this face gives 3.15 J/m²."]}, "run_times": {"this_property": ["The learned potential PET-OMat, first guess at the structure, which DFT may not use (20 atoms): 14 s on 4 vCPUs (AMD EPYC).", "The learned potential PET-OMat, screening and relaxations of candidate slabs, 4 runs: from 48 s (at most 112 atoms, 1 face) to 3.2 min (at most 112 atoms, 12 faces) on 16 vCPUs (AMD EPYC), summing to 6.0 min.", "r²SCAN relaxation in a fixed cell, 5 runs (cell with vacuum): from 40 s (40 atoms, 49 k-points, 7 steps) to 58 s (60 atoms, 28 k-points, 7 steps) on 16 vCPUs (AMD EPYC), summing to 4.1 min.", "r²SCAN single point, 8 runs: from 15 s (20 atoms, 10×10×10 k-mesh) to 73 s (60 atoms, 60 k-points, cell with vacuum) on 16 vCPUs (AMD EPYC), summing to 5.0 min.", "Together these used 4.0 vCPU-hours.", "These runs were for 5 cuts of its faces together."]}}